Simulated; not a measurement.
{"formula": "AgGa3As2Se2", "space_group": "P-4m2", "property": "point defect", "of": {"defect": "Mn on Ga's site", "site": ["Ga", "2f", 0.5, 0.5, 0.2637]}, "method": {"name": "r²SCAN supercell at one k-point, searched from several starting structures in PBEsol, corrected for its size, and set against HSE06's band edges", "program": "VASP 6.6.1, with our DFT code for the band edges and the permittivity, and pydefect 0.10.1 for the correction", "known_error": "Twenty-nine levels of Ti to Cu, nearly all in tetrahedral semiconductors, were 0.2 eV from measured ones on average, but both in gaps of over 3.5 eV were 0.8 too high; formation energies were 0.5 eV off for Schottky and Frenkel pairs, nearly all in halides, and a like calculation of neutral oxygen vacancies was 0.8 eV off."}, "notes": ["Where Mn has a partly filled d or f shell, its levels are less sure, since r²SCAN misplaces such a shell.", "Only the nearest neighbours are listed, so longer bonds may be left out.", "The remaining notes are on the crystal's structure and ground state.", "r²SCAN puts Cu's and Ag's filled d levels too high, so such a compound's gap is typically 0.6 to 1.1 eV too narrow, and can close."], "caution": "Some of these results are doubtful; see the notes after them.", "values": {"host_band_gap_eV": 0.94, "stable_charges": [0, -1], "transition_levels": [{"charges": "0/-1", "above_valence_band_eV": 0.29, "below_conduction_band_eV": 0.65}], "formation_energy_with_fermi_level_at_valence_band_top_eV": {"0": 0.81, "-1": 1.1}, "formation_energy_with_fermi_level_in_mid_gap_eV": 0.63, "growth_for_these_energies": {"favours_the_defect": "most", "chemical_potentials_from_elements_at_0_K_eV": {"Mn": -1.25, "Ga": -0.91}, "in_equilibrium_with": ["the phases into which the crystal would decompose, in its place", "elemental Ag", "elemental As", "solid GaAs from the Materials Project", "solid MnSe from the Materials Project"]}, "unpaired_electrons": {"0": 4, "-1": 5}, "capture_of_a_carrier": {"charge_before": 0, "captures": "electron", "zero_phonon_line_eV": 0.65, "relaxation_energy_eV": 0.11, "mean_phonon_energy_meV": null, "huang_rhys_factor": null, "classical_barrier_to_nonradiative_capture_eV": null, "emission_peak_if_radiative_eV": 0.54, "emission_width_at_300_K_eV": 0.18}}, "structure": {"cell": {"a": 3.992, "c": 11.979}, "sites": [["Ag", "1a", 0, 0, 0], ["Ga", "1d", 0, 0, 0.5], ["Ga", "2f", 0.5, 0.5, 0.2637], ["As", "2g", 0, 0.5, 0.3815], ["Se", "2g", 0, 0.5, 0.855]], "relaxed_in": "r²SCAN", "starting_structure": "a calculated one, made by putting other elements into a structure from the Materials Project or the Crystallography Open Database and relaxing it with the learned potential PET-OMat"}, "ground_state": {"method": "r²SCAN", "program": "our DFT code", "energy_above_hull_meV_per_atom": 16, "magnetic_order": "none"}, "notes_on_the_results": {"notes": ["Charges from +4 to −4 were calculated, in a supercell of 64 atoms whose images lie 11.3 Å apart. There, at one mean-value k-point, away from Γ, VASP relaxed 50 defect structures with PBEsol, and then, with r²SCAN, the best at each charge that the defect held. A relaxation stops, often at its first step in the second functional, once it is predicted to gain under 4 meV more in the first or 8 meV in the second, and that gain is counted. One that runs out of steps may have up to 50 meV left. The size correction (after Kumagai and Oba) uses a static permittivity of 10.4 to 11.9 by axis, from our DFT code's perturbation theory with r²SCAN. That functional gives this crystal a direct gap of only 0.45 eV, so the permittivity is a rough one, from a coarse k-mesh that avoids the points of high symmetry. Of two sites it is on the one that is lowest at a charge of +4, by 0.10 eV in PBEsol. Its other charges were started only there, and on another site its levels may differ.", "Aligned by the mean electrostatic potential, HSE06's valence-band top lies 0.28 eV below r²SCAN's, and its conduction-band bottom 0.24 eV above r²SCAN's, whose gap is 0.42 eV with the supercell's settings. Unless it is said below, a deep level stays put while those edges move, so its depth changes by that edge's shift.", "At a charge of 0, with four unpaired electrons and 89% of the atoms' spin on one Mn, it has 2 Se at 2.46 Å and 2 As at 2.50 Å, where Ga had 2 As at 2.44 Å and 2 Se at 2.45 Å. At a charge of −1, with five unpaired electrons and 95% of the atoms' spin on one Mn, it has 2 Se at 2.50 Å and 2 As at 2.53 Å, where Ga had 2 As at 2.44 Å and 2 Se at 2.45 Å.", "These energies put the crystal 16 meV per atom above its competing phases of other formulas, which is within the functional's error, so it is taken as level with them, which narrows the chemical potentials' range or fixes them.", "At a charge of 0 the defect can capture an electron from the conduction-band bottom, which frees 0.65 eV. The atoms then move, by 1.8 amu^½ Å in mass-weighted distance, and give 0.11 eV to phonons, so the emission peaks at 0.54 eV. Of that relaxation, 0.04 eV is the correction for the cell's size, mostly for the ions' polarisation beyond it. The motion and its forces are only those within the cell. They relax too little within the cell for the phonons' energy to be told from noise, but by a classical estimate the band is 0.18 eV wide at half its height at 300 K. As it came, that energy is 22 meV, for a Huang–Rhys factor of 5.0, which is only for information. The two states' parabolas cross 0.66 eV up, which is the classical barrier to capture without light. Any error in HSE06's gap passes into these energies. This isn't the light of a transition within Mn's own d or f shells, which wasn't calculated. With so little relaxation the barrier can't be told from noise either. In our tests in GaN, this method's emission peaks were 0.15 to 0.9 eV too low.", "These numbers aren't settled, and are only for information. With the Fermi level at the valence-band top, the formation energy came out at 2.87 eV at a charge of +2.", "Elemental Mn is taken as antiferromagnetic, body-centred cubic δ-Mn. That came out below α-Mn, the real form at room temperature, in the collinear magnetic orders that we calculated."]}, "run_times": {"this_property": ["Our DFT code, r²SCAN single point (8 atoms, 50 k-points): 8 s on 4 vCPUs (AMD EPYC).", "Our DFT code, HSE06 single point with band energies (8 atoms, 147 k-points, bands at 1 k-point): 65 s on 16 vCPUs (AMD EPYC).", "Our DFT code, HSE06 single point (8 atoms, 147 k-points): 44 s on 16 vCPUs (AMD EPYC).", "Our DFT code, r²SCAN single point with band energies (8 atoms, 150 k-points, bands at 4 k-points): 10 s on 4 vCPUs (AMD EPYC).", "Our DFT code, r²SCAN DFPT permittivity and Born charges with their ground state (8 atoms, 50 k-points): 4.7 min on 4 vCPUs (AMD EPYC).", "Our DFT code, r²SCAN DFPT Γ-point phonons with their ground state (8 atoms, 50 k-points): 18 min on 4 vCPUs (AMD EPYC).", "pydefect, finite-size charge corrections, 50 runs: 2 to 4 s each on 4 vCPUs, summing to 2.2 min.", "Its runs, timed or not, include those on the perfect crystal, and any on an element, but not those behind its hull of competing phases."]}}